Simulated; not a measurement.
{"formula": "VO(PO4)", "space_group": "P4/n", "property": "surface energy and band edges", "of": {"face": "(0 0 1)", "termination": "O, with 4 O at 0.16 Å beneath it as cut"}, "method": {"name": "r²SCAN+rVV10 on a slab, with HSE06 for the band edges that are marked so", "program": "dft", "known_error": "In our tests on ten faces, ionisation energies were on average 0.4 eV off in HSE06 and 0.8 in r²SCAN, and up to 1.1 and 1.7 too low (MgO), and seven faces' affinities 0.3 and 0.4 eV off on average, and up to 0.9 and 1.2; the surface energy is untested."}, "notes": ["Layers, chains or molecules can stay where the learned potential left them, with forces under the limit, so the outer atoms' moves are unsure.", "The cut breaks no bond between nearest neighbours.", "The slab is bare and stoichiometric. A learned potential (PET-OMat) chose its cut and starting positions, from which r²SCAN+rVV10 relaxed it, with its middle held. A reconstruction may have been missed.", "The remaining notes are on the crystal's structure and ground state.", "The gap in r²SCAN+rVV10 is typically 20 to 30% too narrow, by our tests."], "structure": {"origin_choice": 2, "cell": {"a": 6.16, "c": 4.156}, "sites": [["V", "2c", 0.25, 0.25, 0.1235], ["P", "2a", 0.25, 0.75, 0], ["O", "2c", 0.25, 0.25, 0.7458], ["O", "8g", 0.0486, 0.7272, 0.7845]], "relaxed_in": "r²SCAN+rVV10", "starting_structure": "a calculated one from the Materials Project", "slab": {"atoms": 70, "thickness_A": 20.8, "surface_cell": {"a": 6.16, "b": 6.16, "gamma": 90.0}}}, "values": {"surface_energy_J_per_m2": 0.21, "cleavage_energy_meV_per_A2": 26.2, "ionisation_energy_eV": 7.95, "electron_affinity_eV": 6.11, "ionisation_energy_hse06_eV": 8.72, "electron_affinity_hse06_eV": 5.62, "gap_at_face_eV": 1.84, "tensile_surface_stress_averaged_over_directions_N_per_m": 0.1, "outer_atoms_move_out_from_slab_middle_A": {"O": 0.03}}, "ground_state": {"method": "r²SCAN+rVV10", "program": "dft", "energy_above_hull_meV_per_atom": 21, "magnetic_order": "none"}, "notes_on_the_results": {"notes": ["The remaining notes are on the crystal's structure and ground state.", "The crystal lies 21 meV per atom above another structure of this formula, one from the Materials Project in space group P4/n too but with its atoms arranged differently."]}, "run_times": {"this_property": ["The learned potential PET-OMat, first guess at the structure, which DFT may not use (14 atoms): 8 s on 4 vCPUs (AMD EPYC).", "The learned potential PET-OMat, screening and relaxations of candidate slabs (at most 128 atoms, 14 faces): 8.3 min on 16 vCPUs (Intel Xeon).", "r²SCAN+rVV10 relaxation in a fixed cell, 2 runs (9 k-points, cell with vacuum): 12 s (42 atoms, 6 steps) and 15 s (70 atoms, 4 steps) on 16 vCPUs (AMD EPYC).", "r²SCAN+rVV10 single point, 2 runs (16 k-points, cell with vacuum): 9 s (42 atoms) and 14 s (70 atoms) on 16 vCPUs (AMD EPYC).", "r²SCAN+rVV10 single point, 2 runs: 10 s (14 atoms, 96 k-points) and 18 s (42 atoms, 4 k-points, cell with vacuum) on 4 vCPUs (AMD EPYC).", "r²SCAN+rVV10 single point with band energies (70 atoms, 16 k-points, bands at 11 k-points, cell with vacuum): 21 s on 16 vCPUs (AMD EPYC).", "r²SCAN+rVV10 single point with band energies (14 atoms, 54 k-points, bands at 1 k-point): 7 s on 4 vCPUs (AMD EPYC).", "HSE06 single point with band energies (14 atoms, 54 k-points, bands at 1 k-point): 10 s on 16 vCPUs (AMD EPYC).", "HSE06 single point (42 atoms, 4 k-points, cell with vacuum): 20 s on 16 vCPUs (AMD EPYC).", "Together these used 2.7 vCPU-hours."]}}